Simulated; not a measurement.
{"material": "GaN with Ca on 12.5% of the cation sites and Ti on 12.5% of the cation sites, stress-free", "series": ["GaN with 6 X on cation sites and 6 Ti on cation sites, in a cell of 48 formula units, stress-free: the element X changes", "GaN with n Ca on cation sites and n Ti on cation sites, in a cell of 48 formula units, stress-free: the number n changes", "GaN with 6 Ca on cation sites and 6 X on cation sites, in a cell of 48 formula units, stress-free: the element X changes"], "method": "Plane-wave PAW DFT in our DFT code, with static nuclei, in a neutral periodic cell of 48 formula units, Ga36Ca6Ti6N48. Structures were searched with the learned potential PET-MAD, which also proposed the steps, and relaxed on r²SCAN+rVV10's forces at the k-point (¼, ¼, ¼). Values in r²SCAN, PBEsol and LDA are each relaxed again in that functional, on its own lattice, and HSE06's are single points on the r²SCAN+rVV10 structures. Energies, gaps and charges are taken on four k-points that include Γ, after a search for lower electronic states, which also tries spin in the main method, and in the others if the gap is narrow. A gap is between the last filled and the first empty level there, a defect's included. The smooth cutoff is centred at 570 eV, or 510 eV in HSE06. The cell's size and c/a are free, and it keeps its hexagonal or cubic shape. The cations are in one fixed quasi-random arrangement. Coordinations are Hoppe's effective ones, with their weighted bond lengths. The layered structure is the wurtzite's own cell, relaxed with each column's mean buckling held at zero, so it needn't be a minimum. Rock salt and zinc blende have a quasi-random arrangement of their own. Two cells' levels are lined up by the mean electrostatic potential at their N atoms. There is no vibrational, surface or interface energy.", "known_errors": ["The checks against measurements give mean differences, for r²SCAN+rVV10 unless another method is named. Our marks were set beforehand. A value's is in brackets, and changes between compositions or stresses have to be within 50% of their size, with 80% going the right way.", "The lattice constant a, against AlScN and GaScN films: 0.8% off on 13 values (mark 1%); the changes are 31% off; 9 of 9 go the right way. This met our marks.", "The ratio c/a, against AlScN, AlBN, GaScN and ZnMgO films: 0.9% off on 20 values (mark 1.5%); the changes are 33% off; 12 of 12 go the right way. This met our marks.", "The HSE06 gap, against AlScN, AlBN, AlYN and ZnMgO films: 12% off on 13 values (mark 10%); the changes are 39% off; 7 of 8 go the right way. This missed our marks.", "The dopant's share past which rock salt is lower than wurtzite, against where it first appears in films: 33% off on 4 values (mark 25%). This missed our marks. It's 49% against 35 to 40% in AlScN, 37% against 58% in ZnMgO, and 19% against 30% in AlCrN.", "Other dopants weren't checked, nor the effects of vacancies or strain.", "VASP's r²SCAN+rVV10 differs by 1% on 7 energies (of 339 meV per formula unit on average).", "In undoped crystals, on 33 energies (of 350 meV per formula unit on average), the differences from the RPA are 3% for r²SCAN+rVV10, 5% for r²SCAN, 9% for PBEsol, 6% for LDA and 4% for HSE06.", "A doped cell's stress-free phases are searched twice, the second time harder. So a lower form may remain.", "Another quasi-random arrangement of the dopants changed 36 energies between phases by 5% on average, and 27 meV per formula unit at most."], "doubts": ["Some of these results are doubtful; see the notes after them."], "energy_over_the_wurtzite_phase_meV_per_formula_unit": {"layered hexagonal (held flat)": {"r²SCAN+rVV10": 300.0, "r²SCAN": 310.2, "PBEsol": 277.4, "LDA": 281.3, "HSE06": 311.3, "methods_agree_on_the_sign": "yes"}, "rock salt": {"r²SCAN+rVV10": 504.9, "PBEsol": 470.8, "LDA": 473.4, "HSE06": 562.0, "methods_agree_on_the_sign": "yes among these, but there is no value in r²SCAN"}, "zinc blende": {"r²SCAN+rVV10": 19.7, "r²SCAN": 20.0, "PBEsol": 15.8, "LDA": 15.1, "HSE06": 23.3, "methods_agree_on_the_sign": "yes"}}, "lowest_of_these": {"r²SCAN+rVV10": "wurtzite", "r²SCAN": "wurtzite", "PBEsol": "wurtzite", "LDA": "wurtzite", "HSE06": "wurtzite"}, "changes": {"from": "GaN, stress-free", "the layered hexagonal (held flat) phase's energy over the wurtzite phase's, in meV per formula unit": {"r²SCAN+rVV10": -190.2, "r²SCAN": -185.2, "PBEsol": -190.7, "LDA": -205.7, "HSE06": -178.4, "methods_agree_on_the_sign": "yes"}, "the rock salt phase's energy over the wurtzite phase's, in meV per formula unit": {"r²SCAN+rVV10": -386.4, "PBEsol": -389.7, "LDA": -407.2, "HSE06": -393.1, "methods_agree_on_the_sign": "yes among these, but there is no value in r²SCAN"}, "the zinc blende phase's energy over the wurtzite phase's, in meV per formula unit": {"r²SCAN+rVV10": 6.0, "r²SCAN": 6.0, "PBEsol": 4.2, "LDA": 4.3, "HSE06": 4.4, "methods_agree_on_the_sign": "yes"}, "the wurtzite phase's gap, in eV": {"r²SCAN+rVV10": -0.73, "r²SCAN": -0.72, "PBEsol": -0.49, "LDA": -0.76, "HSE06": -0.73, "methods_agree_on_the_sign": "yes"}, "the wurtzite phase's last filled and first empty levels, in eV": {"HSE06": [0.31, -0.43]}}, "phases": {"wurtzite": {"search": "PET-MAD relaxed 51 starts, of which 51 kept this phase, and r²SCAN+rVV10 refined 2.", "r²SCAN+rVV10": {"a_A": 3.273, "c_A": 5.218, "c_over_a": 1.594, "mean_u": 0.3823, "least_and_most_buckling_of_a_column_A": [0.27, 0.73], "volume_per_cation_site_A3": 24.21, "by_element": {"Ga": {"coordination": 3.9, "bond_A": 1.952, "bader_charge_e": 1.65}, "Ti": {"coordination": 3.9, "bond_A": 1.931, "bader_charge_e": 2.03}, "Ca": {"coordination": 4.0, "bond_A": 2.263, "bader_charge_e": 1.45}, "N": {"coordination": 3.7, "bond_A": 1.958, "bader_charge_e": -1.67}}}, "r²SCAN": {"a_A": 3.28, "c_A": 5.232}, "PBEsol": {"a_A": 3.275, "c_A": 5.223}, "LDA": {"a_A": 3.245, "c_A": 5.174}, "gap_eV": {"r²SCAN+rVV10": 1.64, "r²SCAN": 1.64, "PBEsol": 1.4, "LDA": 1.37, "HSE06": 2.53}}, "layered hexagonal (held flat)": {"r²SCAN+rVV10": {"a_A": 3.414, "c_A": 4.623, "c_over_a": 1.354, "mean_u": 0.5, "least_and_most_buckling_of_a_column_A": [0.0, 0.0], "volume_per_cation_site_A3": 23.33, "by_element": {"Ga": {"coordination": 3.8, "bond_A": 1.972, "bader_charge_e": 1.67}, "Ti": {"coordination": 4.3, "bond_A": 1.987, "bader_charge_e": 2.06}, "Ca": {"coordination": 4.7, "bond_A": 2.269, "bader_charge_e": 1.43}, "N": {"coordination": 3.7, "bond_A": 1.99, "bader_charge_e": -1.69}}}, "r²SCAN": {"a_A": 3.417, "c_A": 4.654}, "PBEsol": {"a_A": 3.418, "c_A": 4.623}, "LDA": {"a_A": 3.388, "c_A": 4.572}, "gap_eV": {"r²SCAN+rVV10": 1.67, "r²SCAN": 1.69, "PBEsol": 1.33, "LDA": 1.36, "HSE06": 2.52}, "last_filled_and_first_empty_levels'_shifts_from_the_wurtzite_phase_eV": {"HSE06": [0.14, 0.13]}}, "rock salt": {"search": "PET-MAD relaxed 67 starts, of which 52 kept this phase, and r²SCAN+rVV10 refined 7.", "r²SCAN+rVV10": {"a_A": 4.401, "volume_per_cation_site_A3": 21.31, "by_element": {"Ga": {"coordination": 4.3, "bond_A": 2.024, "bader_charge_e": 1.66}, "Ti": {"coordination": 4.5, "bond_A": 2.014, "bader_charge_e": 2.05}, "Ca": {"coordination": 5.8, "bond_A": 2.403, "bader_charge_e": 1.46}, "N": {"coordination": 4.1, "bond_A": 2.033, "bader_charge_e": -1.68}}}, "PBEsol": {"a_A": 4.408}, "LDA": {"a_A": 4.36}, "gap_eV": {"r²SCAN+rVV10": 2.24, "PBEsol": 1.82, "LDA": 1.87, "HSE06": 3.01}, "last_filled_and_first_empty_levels'_shifts_from_the_wurtzite_phase_eV": {"HSE06": [-0.23, 0.25]}}, "zinc blende": {"search": "PET-MAD relaxed 51 starts, of which 51 kept this phase, and r²SCAN+rVV10 refined 2.", "r²SCAN+rVV10": {"a_A": 4.592, "volume_per_cation_site_A3": 24.2, "by_element": {"Ga": {"coordination": 3.9, "bond_A": 1.957, "bader_charge_e": 1.63}, "Ti": {"coordination": 3.9, "bond_A": 1.922, "bader_charge_e": 2.01}, "Ca": {"coordination": 4.0, "bond_A": 2.255, "bader_charge_e": 1.44}, "N": {"coordination": 3.7, "bond_A": 1.961, "bader_charge_e": -1.65}}}, "r²SCAN": {"a_A": 4.602}, "PBEsol": {"a_A": 4.595}, "LDA": {"a_A": 4.552}, "gap_eV": {"r²SCAN+rVV10": 1.88, "r²SCAN": 1.89, "PBEsol": 1.48, "LDA": 1.62, "HSE06": 2.77}, "last_filled_and_first_empty_levels'_shifts_from_the_wurtzite_phase_eV": {"HSE06": [-0.15, 0.09]}}}, "r²SCAN+rVV10_structure_of_the_wurtzite_phase": {"cell_A": [[9.82, 0.0, 0.0], [0.0, 11.339, 0.0], [0.0, 0.0, 10.437]], "fractional_positions": {"Ga": "0.9964 0.9958 0.9991; 0.1638 0.2544 0.0017; 0.0012 0.1639 0.2509; 0.1598 0.4114 0.2533; 0.9976 0.9991 0.5028; 0.1589 0.2560 0.5013; 0.9963 0.1684 0.7487; 0.1562 0.4181 0.7457; 0.9994 0.4980 0.9972; 0.9945 0.6653 0.2559; 0.1613 0.9212 0.2564; 0.9956 0.5011 0.5053; 0.1527 0.7509 0.5004; 0.9931 0.6666 0.7474; 0.1587 0.9102 0.7479; 0.3313 0.1715 0.2564; 0.5026 0.4139 0.2574; 0.5059 0.2519 0.4984; 0.3268 0.4957 0.0137; 0.5074 0.7402 0.0019; 0.5073 0.9232 0.2579; 0.5127 0.7494 0.4969; 0.5059 0.9038 0.7478; 0.8362 0.2521 0.9962; 0.6692 0.1623 0.2553; 0.6720 0.9979 0.5059; 0.8348 0.2444 0.5022; 0.6703 0.1698 0.7434; 0.8366 0.4153 0.7480; 0.6734 0.4990 0.0003; 0.8348 0.7497 0.9959; 0.8330 0.9219 0.2559; 0.6752 0.5004 0.5019; 0.8368 0.7536 0.5025; 0.6788 0.6676 0.7466; 0.8398 0.9158 0.7487", "Ti": "0.1562 0.7442 0.0077; 0.5030 0.2631 0.0089; 0.3318 0.6676 0.2409; 0.3261 0.4997 0.4874; 0.8364 0.4129 0.2494; 0.6722 0.6671 0.2487", "Ca": "0.3319 0.9974 0.9921; 0.3341 0.9989 0.4912; 0.3301 0.1652 0.7412; 0.5006 0.4218 0.7462; 0.3328 0.6788 0.7557; 0.6684 0.0037 0.9832", "N": "0.9982 0.0012 0.1877; 0.1618 0.2509 0.1902; 0.9991 0.1648 0.4373; 0.1546 0.4215 0.4364; 0.0006 0.0050 0.6901; 0.1396 0.2628 0.6828; 0.0008 0.1649 0.9406; 0.1647 0.4199 0.9404; 0.9973 0.4992 0.1897; 0.1599 0.7484 0.1967; 0.9927 0.6611 0.4390; 0.1399 0.9048 0.4343; 0.9956 0.5029 0.6912; 0.1398 0.7537 0.6813; 0.9970 0.6596 0.9413; 0.1440 0.8937 0.9406; 0.3337 0.0009 0.2202; 0.5052 0.2511 0.1996; 0.3301 0.1983 0.4383; 0.5073 0.4249 0.4433; 0.3320 0.9705 0.7107; 0.5204 0.2434 0.6741; 0.3409 0.1986 0.9587; 0.4987 0.4284 0.9708; 0.3302 0.4970 0.2075; 0.5048 0.7457 0.1969; 0.3311 0.6707 0.4287; 0.5275 0.9042 0.4370; 0.3057 0.4965 0.6584; 0.5280 0.7465 0.6754; 0.3262 0.6634 0.9845; 0.5027 0.8850 0.9290; 0.6704 0.0014 0.2012; 0.8349 0.2515 0.1896; 0.6713 0.1650 0.4398; 0.8362 0.4118 0.4328; 0.6731 0.9998 0.6969; 0.8354 0.2515 0.6884; 0.6640 0.1995 0.9310; 0.8372 0.4169 0.9409; 0.6729 0.4995 0.1957; 0.8334 0.7510 0.1904; 0.6776 0.6625 0.4290; 0.8353 0.9165 0.4432; 0.6939 0.5104 0.6815; 0.8364 0.7532 0.6881; 0.6735 0.6594 0.9419; 0.8527 0.9035 0.9317"}}, "notes_on_the_results": {"doubts": ["In r²SCAN, the rock salt phase distorted past our own limit of 0.40 Å rms. It ended 0.44 Å rms from that lattice's sites.", "In the r²SCAN+rVV10 relaxation's own k-point and electronic state, the zinc blende phase lies at 17.6 meV per formula unit, and not 19.7."]}, "run_times": ["one phase's search with PET-MAD, and its r²SCAN+rVV10 relaxations in our DFT code, 6 runs (96 atoms): 121 to 630 s each on 8 vCPUs (AMD EPYC, Intel Xeon).", "one route's r²SCAN+rVV10 relaxations and elastic bands in our DFT code, with starts and steps from PET-MAD (96 atoms): 718 s on 8 vCPUs (AMD EPYC).", "r²SCAN+rVV10 single points in our DFT code, with a search for lower electronic states and Bader charges (96 atoms): 870 s on 8 vCPUs (AMD EPYC).", "the phases, bands and saddle relaxed again in r²SCAN, in our DFT code, with steps from PET-MAD (96 atoms): 536 s on 8 vCPUs (AMD EPYC).", "r²SCAN single points in our DFT code, with a search for lower electronic states (96 atoms): 297 s on 8 vCPUs (AMD EPYC).", "the phases, bands and saddle relaxed again in PBEsol, in our DFT code, with steps from PET-MAD (96 atoms): 638 s on 8 vCPUs (Intel Xeon).", "PBEsol single points in our DFT code, with a search for lower electronic states (96 atoms): 87 s on 8 vCPUs (AMD EPYC).", "the phases, bands and saddle relaxed again in LDA, in our DFT code, with steps from PET-MAD (96 atoms): 1,697 s on 8 vCPUs (Intel Xeon).", "LDA single points in our DFT code, with a search for lower electronic states (96 atoms): 94 s on 8 vCPUs (AMD EPYC).", "HSE06 single points in our DFT code, with a search for lower electronic states (96 atoms): 3,560 s on 16 vCPUs (Intel Xeon)."]}